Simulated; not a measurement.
{"title": "On fluorinated β-Ga₂O₃(010), with 11.6 F per nm², one Ga atom takes 3 CH₃COO in exchange for the surface's halide", "sort": "ligand exchange", "process": "A model of a step in thermal atomic layer etching. Materials and reagents are varied systematically, so this pair needn't be a known or workable etch.", "surface": "fluorinated β-Ga₂O₃(010), with 11.6 F per nm². The reacting atom is one of the top Ga atoms, chosen for its bonds to F. It starts with 3 F and 2 O as neighbours, of which no F is terminal.", "notation": "Each energy is that of its equation's right side less the left, so it's negative where energy is released. What isn't in square brackets is a gas.", "series": [{"series": "On fluorides and fluorinated surfaces, a metal atom takes 3 CH₃COO in exchange for the surface's halide", "what_changes": "the surface", "here": "fluorinated β-Ga₂O₃(010), with 11.6 F per nm²"}, {"series": "On fluorinated β-Ga₂O₃(010), with 11.6 F per nm², one Ga atom takes 3 of an anionic ligand in exchange for the surface's halide", "what_changes": "the ligand", "here": "CH₃COO"}, {"series": "On fluorinated β-Ga₂O₃(010), with 11.6 F per nm², one Ga atom takes one CH₃COO after another", "what_changes": "their number", "here": 3}, {"series": "On fluorides and fluorinated surfaces, a metal atom takes as many CH₃COO as its valence", "what_changes": "the surface", "here": "fluorinated β-Ga₂O₃(010), with 11.6 F per nm²"}], "method": {"slab": "The slab was cut from the bulk crystal, with 6 planes, of which the lowest 2 are held. Some of the top layer's O were each exchanged for two F, at places that were sought with the learned potential PET-MAD and ranked in r²SCAN+rVV10. Its back has the same ending, which is held too. For this record DFT relaxed all but the 48 held atoms of the slab's 136 (Ga₄₈O₅₆F₃₂), in a periodic cell of 11.59 by 12.21 Å at 104° (1.37 nm²) that is 30 Å high.", "dft": "Plane-wave PAW DFT in our DFT code, with a cutoff of 570 eV (around which the plane waves fade out), the Γ point alone, Gaussian smearing of 0.02 eV and a dipole correction. Each gas is one molecule in a box, at the same cutoff. Structures were converged on r²SCAN+rVV10's own forces, to 0.03 eV/Å unless a doubt says otherwise, by our optimiser, in which a learned potential only chooses the next point. Each energy is then a single point with a search for lower electronic states, magnetic ones included. The values in HSE06-D3(BJ), rev-vdW-DF2, RPBE and ωB97M-V are such single points on r²SCAN+rVV10's structures, and not those methods' own minima or saddles. RPBE has no dispersion term, so can put a state that dispersion binds, as it does a large adsorbed molecule, far too high.", "search": "Each changed surface was searched with the potential PET-MAD-S 1.6, learned from r²SCAN without spin, with D3(BJ) added, in 432 to 624 relaxations from random starts, short hot dynamics, ligands placed anew and hops of anions. Only forms in which every ligand is whole and bonded to the reacting atom, and no other metal atom has moved by over 1.6 Å, were counted. Those counts include a deeper search, from new starts and with more moves of anions, for the surface with 2 CH₃COO on its Ga atom and 2 F fewer, the surface with 3 CH₃COO on its Ga atom and 3 F fewer and the surface without its Ga atom and 3 F. The vacancy was also searched without the limit on moves. Molecules' shapes and spins were searched with the learned potential OrbMol-v2. DFT relaxed the lowest one or few of each, and its own lowest is given. A lower form may exist."}, "known_errors": ["This sort missed our check against the temperatures at which chlorosilanes and TiCl₄ begin to etch fluoride powders, which tests only an order. Over 17 cases, the energy of an atom's whole removal from one flat face in r²SCAN+rVV10 put 28 of 38 like pairs (74%) in the measured order, where the mark was 75% and chance gives 50%. Those cases rest on seven slabs, and no other ligand or sort of surface was tested.", "A search with twice the effort and another seed led DFT to a form of one of the changed surfaces over 0.1 eV lower in 11 of 46 repeated cases (by up to 1.33 eV). Those repeats were made without any deeper search. On halides, slabs with 1.5 to 2.1 times the atoms changed 12 cases' energies by 0.076 eV on average (2.1% of their mean size), and by at most 0.22. VASP, on the same structures and where it found the same total moments, changed 26 cases' energies by 0.035 eV on average (1.3% of their mean size), and by at most 0.18. A finer k-mesh changed 24 cases' energies by 0.007 eV on average (0.2% of their mean size), and by at most 0.08.", "With two or more ligands on the atom, one search alone can miss a far lower form. ", "Molecules and crystals passed our check of the changes between like cases, against measured or tabulated enthalpies, which include the vibrations that these energies lack. r²SCAN+rVV10's mean errors, with their shares of the enthalpies' mean size, were 0.17 eV (5%) for 19 sublimations of halides, 0.10 eV (9%) for 13 gaseous dimers and adducts, 0.31 eV (33%) for 9 gas reactions that each exchange two to four F for Cl (half of it from InF₃ alone) and 0.33 eV (35%) for 4 reactions that form gaseous acetylacetonates. In the first two groups its values mostly lie above the enthalpies. On r²SCAN+rVV10's structures the four shares were 4, 8, 50 and 52% in HSE06-D3(BJ); 11, 10, 39 and 46% in rev-vdW-DF2; 43, 42, 41 and 53% in RPBE; 4, 5, 35 and 24% in ωB97M-V.", "Energies are electronic ones, extrapolated to no smearing, with no zero-point, thermal or entropy terms and no spin–orbit coupling. They hold for this slab and coverage, and the slab's size wasn't varied for this case.", "These are differences between minima. No barrier was calculated, nor any decomposition of the ligands, and each gas is the one written molecule, though some would condense or form larger ones."], "values": [{"quantity": "energy to take up the last ligand from its acid", "definition": "[the surface with 2 CH₃COO on its Ga atom and 2 F fewer] + CH₃COOH → [the surface with 3 CH₃COO on its Ga atom and 3 F fewer] + HF", "eV": {"r²SCAN+rVV10": 0.26, "HSE06-D3(BJ)": 0.27, "rev-vdW-DF2": 0.35, "RPBE": 0.94, "ωB97M-V": 0.23}, "agreement": "The 4 methods with dispersion agree on the sign, and span 0.12 eV, or 46% of r²SCAN+rVV10's value. RPBE, without dispersion, has the same sign as r²SCAN+rVV10."}, {"quantity": "energy for the atom to leave with its ligands", "definition": "[the surface with 3 CH₃COO on its Ga atom and 3 F fewer] → [the surface without its Ga atom and 3 F] + Ga(CH₃COO)₃", "eV": {"r²SCAN+rVV10": 5.69, "HSE06-D3(BJ)": 5.16, "rev-vdW-DF2": 4.52, "RPBE": 1.55, "ωB97M-V": 5.74}, "agreement": "The 4 methods with dispersion agree on the sign, and span 1.22 eV, or 21% of r²SCAN+rVV10's value. RPBE, without dispersion, has the same sign as r²SCAN+rVV10."}, {"quantity": "energy for the atom to leave as its plain halide", "definition": "[the starting surface] → [the surface without its Ga atom and 3 F] + GaF₃", "eV": {"r²SCAN+rVV10": 4.97, "HSE06-D3(BJ)": 4.35, "rev-vdW-DF2": 3.98, "RPBE": 2.21, "ωB97M-V": 4.9}, "agreement": "The 4 methods with dispersion agree on the sign, and span 0.99 eV, or 20% of r²SCAN+rVV10's value. RPBE, without dispersion, has the same sign as r²SCAN+rVV10."}, {"quantity": "energy of the whole removal from this site", "definition": "[the starting surface] + 3 CH₃COOH → [the surface without its Ga atom and 3 F] + Ga(CH₃COO)₃ + 3 HF", "eV": {"r²SCAN+rVV10": 4.09, "HSE06-D3(BJ)": 3.59, "rev-vdW-DF2": 3.31, "RPBE": 2.0, "ωB97M-V": 4.09}, "agreement": "The 4 methods with dispersion agree on the sign, and span 0.78 eV, or 19% of r²SCAN+rVV10's value. RPBE, without dispersion, has the same sign as r²SCAN+rVV10."}, {"quantity": "energy of the vacancy's healing", "definition": "[the surface without its Ga atom and 3 F] → [the surface without its Ga atom and 3 F, with its other metal atoms free to change sites]", "eV": {"r²SCAN+rVV10": -1.22, "HSE06-D3(BJ)": -1.05, "rev-vdW-DF2": -0.94, "RPBE": -0.64, "ωB97M-V": -1.12}, "agreement": "The 4 methods with dispersion agree on the sign, and span 0.28 eV, or 23% of r²SCAN+rVV10's value. RPBE, without dispersion, has the same sign as r²SCAN+rVV10."}], "notes": ["In the search for the surface with 2 CH₃COO on its Ga atom and 2 F fewer, the learned potential met a form 0.31 eV below its own lowest, in which a ligand was no longer bonded to the reacting atom, and which DFT didn't calculate. That form was passed over, so the state may be metastable.", "In the search for the surface with 3 CH₃COO on its Ga atom and 3 F fewer, the learned potential met a form 1.16 eV below its own lowest, in which a ligand was no longer bonded to the reacting atom, and which DFT didn't calculate. That form was passed over, so the state may be metastable.", "The energies of leaving and removal are to the vacancy at the atom's own site. Adding the energy of healing gives them once its neighbours have moved."], "states": {"about": "All of these are r²SCAN+rVV10's, unless a key names another method. An atom's number is its place in the cell, and a bonded neighbour is any atom within about 1.3 times the sum of the covalent radii. A slab's gap and edges are those of the whole thin slab at its k-points, surface states and underside included, so they aren't the material's own. Where a molecule has no bound empty level, its LUMO is a state of its box. The dipole is the whole cell's, and is positive where its positive end is on top. Numbers differ from state to state. Positions are those of the reacting atom, its ligands and their bonded neighbours, or of the atoms around a vacancy, with the vacuum along +z.", "each": [{"state": "the starting surface", "formula": "Ga₄₈O₅₆F₃₂", "bonded_neighbours_Å": {"Ga125": "O102 1.85, O116 1.87, F109 1.93, F131 1.94, F129 1.98"}, "bonds_that_tie_it_to_the_surface_Å": {"Ga125": [1.85, 1.87, 1.93, 1.94, 1.98]}, "bader_charges_e": {"Ga125": 2.11}, "gap_eV": {"r²SCAN+rVV10": 3.34, "HSE06-D3(BJ)": 4.58}, "band_edges_from_the_vacuum_eV": {"r²SCAN+rVV10": {"highest_filled": -8.92, "lowest_empty": -5.59}, "HSE06-D3(BJ)": {"highest_filled": -9.83, "lowest_empty": -5.24}}, "dipole_e_Å": 0.0, "positions_Å": "O102 4.33 -0.01 13.62; F109 5.69 2.14 14.81; O116 2.88 2.11 14.84; Ga125 4.26 0.91 15.23; F129 5.79 0.00 16.08; F131 2.89 0.00 16.27"}, {"state": "the surface with 2 CH₃COO on its Ga atom and 2 F fewer", "formula": "Ga₄₈C₄H₆O₆₀F₃₀", "other_starts_relaxed_by_dft_lie_higher_by_eV": [0.0, 0.23, 0.24], "bonded_neighbours_Å": {"Ga124": "O115 1.88, O102 1.95, O142 1.95, O135 1.99, F130 2.00, F109 2.01"}, "bonds_that_tie_it_to_the_surface_Å": {"Ga124": [1.88, 1.95, 2.0, 2.01]}, "ligands'_bonds_to_metal_atoms_Å": ["CH₃COO: O135–Ga124 1.99, O138–Ga117 1.87", "CH₃COO: O142–Ga124 1.95, O142–Ga125 2.32, O145–Ga125 1.94"], "rise_from_its_starting_place_Å": 0.19, "bader_charges_e": {"Ga124": 2.11, "O135": -1.26, "O138": -1.25, "O142": -1.27, "O145": -1.19, "sum over the ligands": -1.23}, "gap_eV": {"r²SCAN+rVV10": 3.37, "HSE06-D3(BJ)": 4.62}, "dipole_e_Å": 0.96}, {"state": "the surface with 3 CH₃COO on its Ga atom and 3 F fewer", "formula": "Ga₄₈C₆H₉O₆₂F₂₉", "other_starts_relaxed_by_dft_lie_higher_by_eV": [0.0, 0.12, 0.2], "bonded_neighbours_Å": {"Ga125": "O116 1.88, O102 1.95, O148 1.96, O134 2.00, O144 2.09, F109 1.98"}, "bonds_that_tie_it_to_the_surface_Å": {"Ga125": [1.88, 1.95, 1.98]}, "ligands'_bonds_to_metal_atoms_Å": ["CH₃COO: O134–Ga125 2.00, O137–Ga118 1.87", "CH₃COO: O141–Ga127 2.04, O144–Ga125 2.09, O144–Ga127 2.05", "CH₃COO: O148–Ga125 1.96, O148–Ga126 2.35, O151–Ga126 1.94"], "rise_from_its_starting_place_Å": 0.22, "bader_charges_e": {"Ga125": 2.11, "O134": -1.27, "O137": -1.25, "O141": -1.2, "O144": -1.28, "O148": -1.28, "O151": -1.2, "sum over the ligands": -1.91}, "gap_eV": {"r²SCAN+rVV10": 3.36, "HSE06-D3(BJ)": 4.61}, "band_edges_from_the_vacuum_eV": {"r²SCAN+rVV10": {"highest_filled": -7.07, "lowest_empty": -3.71}, "HSE06-D3(BJ)": {"highest_filled": -7.98, "lowest_empty": -3.37}}, "dipole_e_Å": 1.33, "positions_Å": "O102 4.28 0.11 13.78; F109 5.75 2.16 14.82; O116 2.76 2.19 14.87; Ga118 3.07 4.00 14.79; Ga125 4.19 1.11 15.45; Ga126 7.47 -1.06 15.31; Ga127 1.46 -1.04 15.29; O134 4.46 2.20 17.11; C135 4.45 3.45 17.25; C136 5.15 4.06 18.42; O137 3.92 4.29 16.44; H138 6.13 4.40 18.07; H139 5.30 3.33 19.21; H140 4.61 4.94 18.77; O141 1.40 -1.39 17.30; C142 2.06 -0.35 17.51; C143 2.07 0.32 18.83; O144 2.61 0.20 16.47; H145 2.82 1.10 18.88; H146 1.08 0.78 18.94; H147 2.19 -0.41 19.63; O148 5.55 -0.07 16.23; C149 5.83 -0.86 17.20; C150 4.98 -1.02 18.40; O151 6.88 -1.53 17.09; H152 4.60 -0.06 18.72; H153 4.14 -1.68 18.14; H154 5.55 -1.51 19.19"}, {"state": "CH₃COOH", "formula": "C₂H₄O₂", "bonded_neighbours_Å": {"H1": "O2 0.97"}, "bader_charges_e": {"H1": 0.59, "O5": -1.23}}, {"state": "HF", "formula": "HF", "bonded_neighbours_Å": {"H1": "F2 0.92"}, "bader_charges_e": {"H1": 0.72, "F2": -0.72}}, {"state": "the surface without its Ga atom and 3 F", "formula": "Ga₄₇O₅₆F₂₉", "other_starts_relaxed_by_dft_lie_higher_by_eV": [0.31], "bonded_neighbours_Å": {"Ga125": "F129 1.74, O103 1.90, O102 1.94, O115 1.96, O113 2.07", "O115": "Ga117 1.78, Ga99 1.89, Ga125 1.96", "O102": "Ga81 1.84, Ga98 1.87, Ga125 1.94", "Ga117": "F131 1.72, F110 1.94, O115 1.78, O90 1.88", "F129": "Ga125 1.74", "F127": "Ga124 1.72", "Ga97": "O112 1.91, O101 1.92, O85 1.93, O105 2.07, O73 2.13, F110 1.94", "Ga124": "F127 1.72, F109 1.87, O114 1.83, O101 1.87"}, "gap_eV": {"r²SCAN+rVV10": 3.19, "HSE06-D3(BJ)": 4.46}, "dipole_e_Å": -0.48, "positions_Å": "Ga97 4.27 13.74 13.60; O102 1.35 11.76 13.66; O115 -0.17 13.72 14.86; Ga117 1.11 14.94 15.05; Ga124 4.48 10.82 15.21; Ga125 -0.06 11.77 14.98; F127 4.19 11.77 16.62; F129 -0.16 11.69 16.72"}, {"state": "Ga(CH₃COO)₃", "formula": "GaC₆H₉O₆", "bonded_neighbours_Å": {"Ga1": "O9 2.00, O2 2.00, O19 2.00, O16 2.00, O12 2.01, O5 2.01, C17 2.34, C10 2.34, C3 2.34"}, "bader_charges_e": {"Ga1": 1.99, "O2": -1.24, "O5": -1.23, "O9": -1.23, "O12": -1.23, "O16": -1.23, "O19": -1.23}, "homo_lumo_gap_eV": {"r²SCAN+rVV10": 6.2, "HSE06-D3(BJ)": 7.53}, "positions_Å": "Ga1 8.43 9.83 10.58; O2 7.44 10.40 12.22; C3 7.65 11.61 11.89; C4 7.15 12.73 12.73; O5 8.30 11.82 10.82; H6 6.08 12.62 12.88; H7 7.62 12.67 13.71; H8 7.37 13.69 12.27; O9 6.88 9.54 9.35; C10 7.69 9.59 8.37; C11 7.21 9.47 6.97; O12 8.92 9.77 8.64; H13 6.73 10.40 6.69; H14 6.46 8.68 6.90; H15 8.04 9.28 6.29; O16 8.81 7.92 11.07; C17 9.95 8.29 11.49; C18 10.91 7.33 12.10; O19 10.24 9.53 11.38; H20 10.73 7.32 13.17; H21 10.73 6.33 11.71; H22 11.93 7.65 11.92"}, {"state": "GaF₃", "formula": "GaF₃", "bonded_neighbours_Å": {"Ga1": "F4 1.72, F2 1.72, F3 1.72"}, "bader_charges_e": {"Ga1": 2.07, "F4": -0.69}}, {"state": "the surface without its Ga atom and 3 F, with its other metal atoms free to change sites", "formula": "Ga₄₇O₅₆F₂₉", "other_starts_relaxed_by_dft_lie_higher_by_eV": [0.27, 0.5], "bonded_neighbours_Å": {"Ga124": "O112 1.88, O114 1.89, O102 1.91, O103 1.95, F127 1.94", "O114": "Ga116 1.81, Ga124 1.89, Ga99 1.94", "O102": "Ga81 1.82, Ga98 1.89, Ga124 1.91", "Ga116": "F130 1.72, F126 1.92, O114 1.81, O90 1.85", "F127": "Ga125 1.87, Ga124 1.94", "Ga97": "O85 1.89, O111 1.89, O101 1.93, O105 2.02, O73 2.20, F126 1.94", "Ga98": "O86 1.87, O112 1.88, O102 1.89, O107 1.96, O74 1.98", "Ga125": "F128 1.86, F127 1.87, F110 1.90, F109 1.90, O103 2.02, O104 2.03"}, "gap_eV": {"r²SCAN+rVV10": 3.37, "HSE06-D3(BJ)": 4.61}, "dipole_e_Å": -0.31}]}, "run_times": ["r²SCAN+rVV10 relaxation in our DFT code, with the learned potential PET-MAD choosing the steps, 15 runs (132 to 154 atoms): 33 to 331 s each on 16 vCPUs (AMD EPYC, Intel Xeon).", "r²SCAN+rVV10 single point in our DFT code, with a search for lower electronic states, 15 runs (132 to 154 atoms): 56 to 299 s each on 16 vCPUs (AMD EPYC, Intel Xeon).", "search for low forms with the learned potential PET-MAD and D3(BJ), 7 runs (132 to 154 atoms): 1,641 to 4,840 s each on 16 vCPUs (AMD EPYC, Intel Xeon).", "search for low forms with the learned potential PET-MAD and D3(BJ), 3 runs (132 to 136 atoms): 1,759 to 1,982 s each on 32 vCPUs (AMD EPYC, Intel Xeon).", "rev-vdW-DF2 single point in our DFT code, with a search for lower electronic states, 5 runs (132 to 154 atoms): 44 to 348 s each on 16 vCPUs (AMD EPYC, Intel Xeon, Intel Xeon 6975P-C).", "RPBE single point in our DFT code, with a search for lower electronic states, 5 runs (132 to 154 atoms): 32 to 170 s each on 16 vCPUs (AMD EPYC, Intel Xeon).", "HSE06-D3(BJ) single point in our DFT code, with a search for lower electronic states, 3 runs (132 to 136 atoms): 14 to 20 s each on one H200.", "ωB97M-V single point in our DFT code, with a search for lower electronic states, 3 runs (132 to 136 atoms): 28 to 46 s each on one H200.", "HSE06-D3(BJ) single point in our DFT code, with a search for lower electronic states, 2 runs (148 to 154 atoms): 20 to 21 s each on one H100.", "ωB97M-V single point in our DFT code, with a search for lower electronic states, 2 runs (148 to 154 atoms): 44 to 50 s each on one H100.", "search for a molecule's low forms with the learned potential OrbMol-v2, 4 runs (2 to 22 atoms): 14 to 70 s each on 8 vCPUs (AMD EPYC, Intel Xeon).", "r²SCAN+rVV10 relaxation of a molecule in our DFT code, with the learned potential OrbMol-v2 choosing the steps, 4 runs (2 to 22 atoms): 12 to 35 s each on 16 vCPUs (AMD EPYC).", "r²SCAN+rVV10 single point of a molecule in our DFT code, with a search for lower electronic states, 3 runs (2 to 8 atoms): 29 to 40 s each on 8 vCPUs (AMD EPYC).", "rev-vdW-DF2 single point of a molecule in our DFT code, with a search for lower electronic states, 3 runs (2 to 8 atoms): 18 to 25 s each on 8 vCPUs (AMD EPYC).", "RPBE single point of a molecule in our DFT code, with a search for lower electronic states, 3 runs (2 to 8 atoms): 9 to 12 s each on 8 vCPUs (AMD EPYC).", "HSE06-D3(BJ) single point of a molecule in our DFT code, with a search for lower electronic states, 3 runs (2 to 8 atoms): 19 to 28 s each on 8 vCPUs (AMD EPYC).", "ωB97M-V single point of a molecule in our DFT code, with a search for lower electronic states, 3 runs (2 to 8 atoms): 61 to 117 s each on 8 vCPUs (AMD EPYC).", "r²SCAN+rVV10 single point of a molecule in our DFT code, with a search for lower electronic states (22 atoms): 145 s on 16 vCPUs (Intel Xeon).", "rev-vdW-DF2 single point of a molecule in our DFT code, with a search for lower electronic states (22 atoms): 61 s on 16 vCPUs (Intel Xeon).", "RPBE single point of a molecule in our DFT code, with a search for lower electronic states (22 atoms): 19 s on 16 vCPUs (AMD EPYC).", "HSE06-D3(BJ) single point of a molecule in our DFT code, with a search for lower electronic states (22 atoms): 110 s on 16 vCPUs (Intel Xeon).", "ωB97M-V single point of a molecule in our DFT code, with a search for lower electronic states (22 atoms): 403 s on 16 vCPUs (Intel Xeon)."]}